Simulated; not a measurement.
{"formula": "HgCd2S3", "space_group": "Cc", "property": "point defect", "of": {"defect": "La on Hg's site"}, "method": {"name": "HSE06 supercell at one k-point, with the atoms held where r²SCAN+rVV10 left them after a search in PBEsol, and corrected for its size", "program": "VASP 6.6.1, with our DFT code for the band gap and the permittivities, and pydefect 0.10.1 for the correction", "known_error": "Twenty donors' levels were 0.13 eV from measured ones on average, but the eight deeper than 0.1 eV were 0.3 off and the worst 1.2."}, "notes": ["Charges from +1 to −1 were calculated, in a supercell of 48 atoms whose images lie 11.0 Å apart. There, at one mean-value k-point, away from Γ, VASP relaxed seven defect structures with PBEsol, and then, with r²SCAN+rVV10, the best at each charge that the defect held. A relaxation stops, often at its first step in the second functional, once it is predicted to gain under 4 meV more in the first or 8 meV in the second, and that gain is counted. One that runs out of steps may have up to 50 meV left. The size correction (after Kumagai and Oba) uses a static permittivity of 11.8 to 12.6 by axis.", "Only the nearest neighbours are listed, so longer bonds may be left out.", "A shallow level's depth isn't the hybrid's own, since the model takes its mass and permittivity from the study in r²SCAN.", "The remaining notes are on the crystal's structure and ground state.", "Without spin–orbit coupling, a narrow gap in r²SCAN+rVV10 of a compound of Sb, Te, Hg or Tl can be too wide as well as too narrow."], "caution": "Some of these results are doubtful; see the notes after them.", "structure": {"cell": {"a": 7.182, "b": 12.436, "c": 7.188, "beta": 109.53}, "sites": [["Hg", "4a", 0, 0.0841, 0], ["Cd", "4a", 0.0001, 0.25, 0.5002], ["Cd", "4a", 0.4985, 0.0829, 0.5002], ["S", "4a", 0.3729, 0.4159, 0.123], ["S", "4a", 0.3739, 0.2483, 0.6266], ["S", "4a", 0.3774, 0.0837, 0.1266]], "relaxed_in": "r²SCAN+rVV10", "starting_structure": "a calculated one from the Alexandria database"}, "values": {"host_band_gap_eV": 1.52, "stable_charges": [1, 0], "further_charges_may_be_stable": true, "transition_levels": [{"charges": "+1/0", "above_valence_band_eV": 1.51, "below_conduction_band_eV": 0.01, "kind": "shallow donor"}]}, "ground_state": {"method": "r²SCAN+rVV10", "program": "our DFT code", "energy_above_hull_meV_per_atom": 18, "magnetic_order": "none"}, "notes_on_the_results": {"notes": ["VASP then ran HSE06 on two of the defect's structures and on the perfect cell, with the atoms held. Those are the states that were stable in r²SCAN or might become so, and the hybrid hasn't tested any other charge. The valence-band top is the perfect cell's highest level, moved by r²SCAN's step from its k-point to the true top, and the gap of 1.5 eV is HSE06's by our DFT code. These values leave out spin–orbit coupling, which hardly changes the ground state's gap.", "As the Fermi level rises through the gap, the defect's charge goes from +1 to 0. (+1/0) is shallow: no deeper state of its electron was found, and a hydrogen-like model with a calculated band mass of 0.12 free-electron masses binds it by roughly 0.012 eV. No negative state was found to be stable in the gap.", "Counting from the valence-band top, the study from r²SCAN+rVV10's energies, in the same gap, has (+1/0) shallow, about 0.012 eV from the conduction-band bottom by a hydrogen-like model.", "At a charge of +1, it has 4 S at 2.75 Å, where Hg had 4 S at 2.56 Å.", "In HSE06 some of the charge is in a band at a charge of 0, so that state is left out.", "Where La has a partly filled d or f shell, its levels are less sure, since its structures and spins are r²SCAN's, and a hybrid too can misplace such a shell. At a charge of −1 the extra electrons spread widely from each of the search's usual starting structures that settled in PBEsol, whose conduction band lies too low. So three distorted starting structures were relaxed again at a k-point where that band lies 0.66 eV higher. None gave a settled structure with those electrons localised in the gap. A DX centre isn't ruled out.", "These further numbers aren't settled. A state at a charge of 0 isn't counted, since some of the charge is in a band. If it is counted, then by HSE06's own states, at +1 and 0, (+1/0) lies 0.72 eV inside the conduction band. The energy of so spread an electron depends on the cell. At its one k-point, the perfect crystal's lowest empty level lies 0.93 eV above the conduction-band bottom, and the electron gains up to 0.11 eV by exchange with itself."]}, "run_times": {"this_property": ["Our DFT code, r²SCAN single point, 2 runs (12 atoms): 10 s (32 k-points) and 32 s (135 k-points) on 4 vCPUs (AMD EPYC).", "Our DFT code, r²SCAN single point with band energies (12 atoms, 84 k-points, bands at 150 k-points): 22 s on 16 vCPUs (AMD EPYC).", "Our DFT code, r²SCAN single point with band energies, 2 runs (12 atoms): 18 s (4×4×4 k-mesh, bands at 4 k-points) and 33 s (84 k-points, bands at 5 k-points) on 4 vCPUs (AMD EPYC).", "Our DFT code, HSE06 single point (12 atoms, 63 k-points): 2.4 min on 16 vCPUs (AMD EPYC).", "Our DFT code, r²SCAN DFPT Γ-point phonons, permittivity and Born charges with their ground state (12 atoms, 84 k-points, 288-point k-mesh for the density and further k-points of its own for the field's response): 5.0 min on 16 vCPUs (AMD EPYC).", "pydefect, finite-size charge corrections, 7 runs: 2 to 3 s each on 4 vCPUs, summing to 15 s.", "Its runs, timed or not, include those on the perfect crystal, and the semilocal search for the defect's structures."]}}